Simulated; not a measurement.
{"material": "amorphous Sb₆₀S₄₀", "family": "infrared chalcogenide glasses", "design": {"base": "S", "second": "Sb", "second_percent": 60, "third": null, "third_percent": 0, "fourth": null, "fourth_percent": 0}, "nominal_atomic_percent": {"S": 40.0, "Sb": 60.0}, "method": "One cell of this glass, which learned potentials quenched from the melt and DFT then relaxed. One cell's values scatter about the glass's. The melts were cooled under a load, which was chosen to bring six trial glasses near their measured densities. So fast a quench leaves more disorder than a real glass has, and the composition may really crystallise or unmix. VASP then calculated the cells in r²SCAN+rVV10 at one k-point, without spin. A learned potential proposes how the ions follow a strain or a field, and directions in which it slides are pinned. That can leave one cell's modulus a fifth too high. The moduli are Voigt's averages, an upper bound. Neighbours are counted within 0.4 Å of the sum of their covalent radii but not across four-membered rings, and their means are over the atoms. The mean bond length averages each kind of bond's median. The formation energy is from the elements' crystals and molecules, with no correction. The electrons' responses are plain r²SCAN's. The spectrum is of independent electrons on a finer mesh, with the empty bands raised by HSE06's shift. Tauc's line is fitted where α is 100,000 to 400,000 per cm. The index is at 1550 nm, from that spectrum alone. The index leaves out the defects' absorption, below the Tauc gap or under 0.25 eV in r²SCAN. A nearly gapless cell's index can be a fifth from the others'.", "check_against_measurements": {"summary": "Against measurements on chalcogenide films and glasses, this method's mean error, and its root-mean-square error in a change, were: density 3% low and 4% (32 cases, and 1 with no value); Young's modulus 14% low and 20% (32 cases); index 7% high and 11% (18 cases); dielectric constant κ 4% high and 24% (8 cases, and 2 with no value); Tauc gap 22% low and 29% (27 cases). Over amorphous materials of all sorts, they were 1% high and 2% for 50 bond lengths, and 1% high and 13% for 53 coordination numbers. Between like materials the Tauc gap did no better than predicting no change. There were too few cases to judge dielectric constant κ. No formation energy or thermal conductivity was compared.", "properties": {"density": {"bar": "met", "least_change_taken_as_resolved": "10%"}, "Young's modulus": {"bar": "missed, with an error in a change of 20%, against a bar of 13% and 44% for predicting no change", "least_change_taken_as_resolved": "22%"}, "refractive index": {"bar": "missed, with an error in a change of 11%, against a bar of 3.5% and 22% for predicting no change", "least_change_taken_as_resolved": "13%"}, "mean bond length": {"bar": "missed, with an error in a change of 2.7% among films, against a bar of 2% and 22% for predicting no change", "least_change_taken_as_resolved": "4%"}, "mean coordination number": {"bar": "missed, with an error in a change of 13% (15% among films), against a bar of 10% and 69% for predicting no change", "least_change_taken_as_resolved": "17%"}}, "failed": {"Tauc gap, between like materials": "an error in a change of 29%, against a bar of 9% and 24% for predicting no change"}}, "atoms_in_the_cell": {"S": 40, "Sb": 60}, "density_g_per_cm3": 4.82, "youngs_modulus_gpa": 24.01, "mean_coordination": 2.66, "mean_bond_length_angstrom": 2.651, "formation_energy_ev_per_atom": -0.07, "refractive_index": 3.842, "tauc_gap_ev": 0.761, "bulk_modulus_gpa": 18.131, "shear_modulus_gpa": 9.384, "electronic_dielectric_constant": 13.021, "hse06_gap_between_levels_at_gamma_ev": 0.941, "failures": [], "structure_from_the_learned_potential": {"cubic_cell_side_angstrom": 14.207, "positions_angstrom": {"S": [[4.296, 11.883, 7.717], [10.794, 9.695, 9.476], [0.838, 9.777, 1.993], [13.798, 1.409, 4.868], [5.078, 3.63, 5.048], [0.171, 8.931, 7.493], [7.556, 8.903, 7.153], [12.155, 12.056, 7.383], [0.679, 4.876, 10.723], [13.481, 10.875, 4.748], [8.479, 12.223, 7.626], [11.99, 2.915, 10.387], [4.664, 6.915, 2.881], [9.659, 6.589, 10.841], [12.482, 6.22, 9.006], [12.566, 12.206, 11.827], [13.569, 7.033, 3.636], [0.176, 3.794, 2.016], [0.679, 1.393, 12.16], [11.094, 4.828, 13.605], [7.159, 2.43, 7.798], [10.409, 2.785, 4.903], [14.044, 13.158, 1.994], [0.04, 7.037, 14.057], [3.859, 1.179, 8.599], [0.338, 9.363, 11.751], [2.688, 11.614, 4.668], [11.151, 8.701, 13.269], [6.864, 13.984, 9.956], [7.202, 11.47, 4.448], [8.814, 12.492, 12.284], [6.226, 10.177, 10.038], [9.555, 4.308, 8.258], [3.812, 8.46, 7.493], [10.963, 0.829, 7.777], [0.607, 1.933, 8.38], [1.339, 12.743, 9.96], [2.507, 4.001, 13.589], [10.696, 6.158, 5.544], [1.72, 4.429, 5.246]], "Sb": [[4.87, 13.731, 11.348], [3.348, 9.723, 13.296], [9.653, 2.156, 1.142], [4.831, 6.971, 11.092], [9.371, 0.76, 5.882], [6.841, 7.42, 5.342], [1.901, 5.347, 8.641], [5.89, 3.085, 1.334], [10.181, 6.768, 8.283], [14.005, 11.057, 13.466], [2.235, 3.077, 11.292], [10.371, 12.167, 9.14], [5.525, 13.181, 1.715], [0.974, 6.156, 1.916], [2.589, 7.975, 9.551], [12.334, 6.619, 12.474], [8.352, 3.642, 11.788], [5.652, 9.329, 3.535], [2.274, 0.943, 6.749], [12.199, 9.723, 6.581], [11.098, 5.029, 1.842], [8.733, 13.82, 2.171], [9.463, 8.106, 3.589], [7.723, 7.125, 0.117], [4.612, 6.237, 6.802], [3.256, 3.796, 3.383], [1.945, 12.205, 7.038], [10.342, 12.633, 0.025], [12.548, 0.719, 2.844], [5.949, 0.232, 7.702], [6.5, 5.979, 9.005], [13.673, 3.863, 4.411], [7.846, 9.579, 1.655], [4.894, 7.135, 0.503], [8.88, 4.573, 5.687], [8.37, 5.626, 2.505], [11.817, 3.153, 7.925], [3.997, 11.229, 10.068], [4.784, 4.725, 13.085], [6.606, 2.019, 3.972], [12.815, 10.959, 2.137], [1.394, 9.552, 4.437], [11.525, 1.001, 13.525], [4.761, 14.084, 4.425], [7.443, 1.649, 13.647], [6.545, 12.284, 13.228], [13.793, 10.925, 10.01], [13.836, 0.484, 10.134], [3.955, 1.083, 0.528], [3.368, 11.229, 1.551], [6.152, 3.263, 9.897], [10.067, 1.433, 10.998], [2.525, 1.022, 3.03], [13.92, 6.485, 7.07], [9.455, 8.923, 11.484], [2.326, 12.488, 13.379], [6.115, 9.551, 12.401], [10.732, 13.072, 4.1], [11.881, 7.854, 1.995], [8.876, 10.503, 5.833]]}}, "structure_relaxed_by_dft": {"cubic_cell_side_angstrom": 14.356, "positions_angstrom": {"S": [[4.468, 11.992, 7.775], [11.02, 9.773, 9.556], [0.843, 9.871, 1.979], [13.969, 1.502, 4.858], [4.944, 3.722, 5.087], [0.247, 8.912, 7.389], [7.565, 9.042, 7.274], [12.477, 12.077, 7.57], [0.631, 4.938, 10.787], [13.523, 10.87, 4.705], [8.697, 12.339, 7.74], [12.117, 2.938, 10.415], [4.735, 6.954, 2.896], [9.788, 6.654, 10.899], [12.548, 6.412, 9.064], [12.761, 12.194, 11.863], [13.632, 7.091, 3.662], [0.089, 3.883, 1.981], [0.68, 1.448, 12.311], [11.25, 4.831, 13.735], [7.097, 2.531, 7.838], [10.462, 2.728, 4.946], [13.982, 13.385, 1.854], [14.345, 7.146, 14.207], [3.883, 1.129, 8.693], [0.551, 9.51, 12.006], [2.527, 11.788, 4.773], [11.239, 8.71, 13.372], [6.95, 14.204, 10.042], [7.363, 11.48, 4.478], [9.016, 12.757, 12.343], [6.37, 10.248, 10.252], [9.656, 4.293, 8.314], [3.827, 8.581, 7.843], [10.996, 0.818, 7.85], [0.574, 1.825, 8.472], [1.415, 12.942, 10.17], [2.484, 4.083, 13.717], [10.747, 6.13, 5.557], [1.68, 4.644, 5.136]], "Sb": [[4.955, 13.837, 11.422], [3.576, 10.061, 13.448], [9.759, 2.144, 1.145], [4.843, 7.058, 11.268], [9.44, 0.686, 5.923], [6.9, 7.489, 5.497], [1.808, 5.235, 8.618], [6.003, 3.147, 1.421], [10.197, 6.775, 8.35], [14.239, 11.248, 13.587], [2.199, 3.164, 11.432], [10.602, 12.224, 9.245], [5.615, 13.362, 1.915], [0.898, 6.244, 1.916], [2.491, 7.797, 9.73], [12.47, 6.637, 12.614], [8.427, 3.682, 11.936], [5.735, 9.379, 3.628], [2.274, 0.811, 6.87], [12.383, 9.775, 6.66], [11.158, 5.079, 1.825], [8.983, 13.842, 2.08], [9.553, 8.122, 3.661], [7.749, 7.206, 0.153], [4.587, 6.414, 6.95], [3.209, 3.857, 3.324], [2.067, 12.197, 7.189], [10.651, 12.891, 14.205], [12.571, 0.737, 2.952], [6.016, 0.268, 7.794], [6.478, 6.025, 9.165], [13.782, 3.962, 4.39], [7.923, 9.622, 1.721], [4.873, 7.232, 0.494], [8.953, 4.528, 5.756], [8.412, 5.688, 2.512], [11.925, 3.094, 7.957], [4.158, 11.307, 10.143], [4.783, 4.805, 13.23], [6.532, 2.117, 4.117], [12.997, 11.031, 2.004], [1.322, 9.634, 4.443], [11.694, 1.2, 13.608], [4.613, 14.346, 4.475], [7.513, 1.713, 13.81], [6.758, 12.648, 13.392], [14.195, 10.982, 10.137], [14.012, 0.43, 10.31], [4.081, 1.1, 0.601], [3.494, 11.433, 1.613], [6.208, 3.273, 10.026], [10.179, 1.494, 11.13], [2.463, 1.08, 2.976], [13.963, 6.473, 7.096], [9.633, 8.997, 11.514], [2.396, 12.759, 13.63], [6.374, 9.937, 12.687], [10.868, 13.165, 4.164], [11.931, 7.901, 2.011], [9.0, 10.549, 5.958]]}}, "run_times": ["melt and quench on a learned NEP in LAMMPS, and an anneal on PET-MAD-S 1.6, 6 runs (100 atoms): 838 to 1,247 s each on 4 vCPUs (AMD EPYC).", "r²SCAN+rVV10 relaxation in VASP, 6 runs (100 atoms): 512 to 1,158 s each on 16 vCPUs (AMD EPYC, Intel Xeon).", "r²SCAN response to a field in VASP, with no result, 2 runs: 4,817 to 7,685 s each on 16 vCPUs (AMD EPYC, Intel Xeon).", "r²SCAN+rVV10 elastic constants in VASP, 6 runs (100 atoms): 859 to 1,347 s each on 16 vCPUs (AMD EPYC, Intel Xeon).", "HSE06 levels in VASP, 4 runs (100 atoms): 150 to 213 s each on 16 vCPUs (AMD EPYC, Intel Xeon).", "r²SCAN optical spectrum in VASP, 4 runs (100 atoms): 359 to 629 s each on 16 vCPUs (AMD EPYC, Intel Xeon).", "r²SCAN response to a field in VASP, 2 runs (100 atoms): 1,233 to 2,987 s each on 16 vCPUs (AMD EPYC, Intel Xeon).", "r²SCAN+rVV10 force constants in VASP, with no result: 334 s on 16 vCPUs (AMD EPYC).", "r²SCAN+rVV10 force constants in VASP (100 atoms): 864 s on 16 vCPUs (AMD EPYC)."]}